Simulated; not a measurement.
{"formula": "In2Mo15Se19", "space_group": "R-3c", "property": "orbital make-up of the electronic states", "method": {"name": "r²SCAN, with Löwdin's projections of the states", "program": "our DFT code", "known_error": "In our tests on 61 crystals, our DFT code and VASP agreed within 0.05 eV on a centre and 1 point on a share nine times in ten, but another choice of orbitals often changes a share by 10 to 60% of itself, and typically moves a centre by 0.1 eV, or by 0.3 for an early metal's d and 0.7 for a metal's p."}, "notes": ["Our DFT code projects the states on free atoms' orbitals, made orthogonal by Löwdin's method, and our own script averages over energy, so counts and shares are approximate.", "A shell's centre is the mean energy of the middle 80% of its filled states, over all its element's atoms, and its marks are the means around their 10% and 90% points. Its count includes its share of the bonds, so a formally empty shell has one too.", "Energies are from the Fermi level, and states are counted down to −17 eV. A shell may have gaps between its marks, so its centre is a mean and needn't be a level. Weight in a distant band can pull a mark far out, and the centre too.", "Densities of states are of both spins, and are converged to about 5%, except beside narrow peaks and in dips. Those at the Fermi level are averaged over about 0.1 eV, so beside a steep edge they take in its tail.", "The rest of the states lies in shells that aren't named, such as most elements' outer s, or in no orbital, as between the atoms. Most metals' empty p shells aren't projected on, so their neighbours' counts and shares take in part of that weight.", "These states are calculated without spin–orbit coupling, which would split In 5p and Se 4p."], "values": {"filled_shells": {"In 5s": {"electrons_per_atom": 1.9, "centre_eV": -3.52, "lower_mark_eV": -5.7, "upper_mark_eV": -1.2}, "In 5p": {"electrons_per_atom": 0.9, "centre_eV": null, "lower_mark_eV": null, "upper_mark_eV": -0.8}, "Mo 4d": {"electrons_per_atom": 5.2, "centre_eV": -2.41, "lower_mark_eV": -5.9, "upper_mark_eV": -0.5}, "Se 4p": {"electrons_per_atom": 4.4, "centre_eV": -3.17, "lower_mark_eV": -5.2, "upper_mark_eV": -1.0}}, "states_at_the_fermi_level_per_eV_per_atom": 0.51, "mean_states_per_eV_per_atom_in_ranges_from_the_fermi_level": {"−1.5 to 0 eV": 0.82, "−0.3 to 0 eV": 0.54, "0 to 0.3 eV": 0.55, "0 to 1.5 eV": 0.17}, "shares_at_the_fermi_level_percent": {"Mo 4d": 62, "Se 4p": 34, "In 5p": 1, "In 5s": 1, "the rest": 3}, "states_at_the_fermi_level_per_eV_per_atom_of_its_element": {"In 5s": 0.053, "In 5p": 0.082, "Mo 4d": 0.76, "Se 4p": 0.33}}, "structure": {"cell": {"a": 9.794, "c": 58.582}, "sites": [["In", "12c", 0, 0, 0.111], ["Mo", "18e", 0.1573, 0, 0.25], ["Mo", "36f", 0.011, 0.1591, 0.7113], ["Mo", "36f", 0.0164, 0.1641, 0.9809], ["Se", "12c", 0, 0, 0.0538], ["Se", "12c", 0, 0, 0.1765], ["Se", "18e", 0.6935, 0, 0.25], ["Se", "36f", 0.0119, 0.3774, 0.6833], ["Se", "36f", 0.0115, 0.3725, 0.9522]], "relaxed_in": "r²SCAN", "starting_structure": "a measured one from the Crystallography Open Database"}, "ground_state": {"method": "r²SCAN", "program": "our DFT code", "energy_above_hull_meV_per_atom": 23, "magnetic_order": "none"}, "notes_on_the_results": {"notes": ["Part of In 5p lies far down, among the s bands, which pull its lower mark down to −13.4 eV, and can pull its centre too, which comes out at −4.70 eV, so neither is given as a value.", "Within 1.5 eV of the Fermi level the density of states, per eV and atom and averaged over about 0.1 eV, is highest (1.08) at −1.15 eV. Unaveraged, it is under 0.002, as in a gap or a very light band, from about +0.27 to +0.92 eV."]}, "run_times": {"this_property": ["Our DFT code, r²SCAN single point with density of states (72 atoms, 5×5×5 k-mesh, 8×8×8 k-mesh for the density of states): 29 min on 16 vCPUs (Intel Xeon)."]}}